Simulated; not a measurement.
{"formula": "Pt7Ag5", "space_group": "Pmm2", "property": "orbital make-up of the electronic states", "method": {"name": "r²SCAN, with Löwdin's projections of the states", "program": "our DFT code", "known_error": "In our tests on 61 crystals, our DFT code and VASP agreed within 0.05 eV on a centre and 1 point on a share nine times in ten, but another choice of orbitals often changes a share by 10 to 60% of itself, and typically moves a centre by 0.1 eV, or by 0.3 for an early metal's d and 0.7 for a metal's p."}, "notes": ["Our DFT code projects the states on free atoms' orbitals, made orthogonal by Löwdin's method, and our own script averages over energy, so counts and shares are approximate.", "A shell's centre is the mean energy of the middle 80% of its filled states, over all its element's atoms, and its marks are the means around their 10% and 90% points. Its count includes its share of the bonds, so a formally empty shell has one too.", "Energies are from the Fermi level, and states are counted down to −12 eV. A shell may have gaps between its marks, so its centre is a mean and needn't be a level. Weight in a distant band can pull a mark far out, and the centre too.", "Densities of states are of both spins, and are converged to about 5%, except beside narrow peaks and in dips. Those at the Fermi level are averaged over about 0.1 eV, so beside a steep edge they take in its tail.", "The rest of the states lies in shells that aren't named, such as most elements' outer s, or in no orbital, as between the atoms. Most metals' empty p shells aren't projected on, so their neighbours' counts and shares take in part of that weight.", "These states are calculated without spin–orbit coupling, which would split Pt 5d."], "values": {"filled_shells": {"Pt 5d": {"electrons_per_atom": 9.0, "centre_eV": -2.92, "lower_mark_eV": -5.6, "upper_mark_eV": -0.6}, "Ag 4d": {"electrons_per_atom": 9.8, "centre_eV": -4.42, "lower_mark_eV": -6.0, "upper_mark_eV": -2.4}}, "states_at_the_fermi_level_per_eV_per_atom": 0.71, "mean_states_per_eV_per_atom_in_ranges_from_the_fermi_level": {"−1.5 to 0 eV": 1.14, "−0.3 to 0 eV": 0.83, "0 to 0.3 eV": 0.58, "0 to 1.5 eV": 0.36}, "shares_at_the_fermi_level_percent": {"Pt 5d": 83, "Ag 4d": 5, "the rest": 13}, "states_at_the_fermi_level_per_eV_per_atom_of_its_element": {"Pt 5d": 1.01, "Ag 4d": 0.078}}, "structure": {"cell": {"a": 2.782, "b": 8.479, "c": 8.116}, "sites": [["Pt", "1a", 0, 0, 0], ["Pt", "1a", 0, 0, 0.4737], ["Pt", "1d", 0.5, 0.5, 0.7114], ["Pt", "2g", 0, 0.3301, 0.4778], ["Pt", "2h", 0.5, 0.1712, 0.2346], ["Ag", "1d", 0.5, 0.5, 0.2273], ["Ag", "2g", 0, 0.3353, 0.9732], ["Ag", "2h", 0.5, 0.1606, 0.7329]], "relaxed_in": "r²SCAN", "starting_structure": "a calculated one from the Alexandria database"}, "ground_state": {"method": "r²SCAN", "program": "our DFT code", "energy_above_hull_meV_per_atom": 38, "magnetic_order": "none"}, "notes_on_the_results": {"notes": ["Within 1.5 eV of the Fermi level the density of states, per eV and atom and averaged over about 0.1 eV, is highest (1.36) at −1.15 eV. Within 1.5 eV of the Fermi level it is lowest (0.26) at +1.45 eV."]}, "run_times": {"this_property": ["Our DFT code, r²SCAN single point with density of states (12 atoms, 325 k-points, 1,536-point k-mesh for the density of states): 2.5 min on 16 vCPUs (Intel Xeon)."]}}